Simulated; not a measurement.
{"formula": "BaCaMgSbAs", "space_group": "Cmc2_1", "property": "spin–orbit splittings at the band edges", "method": {"name": "r²SCAN with spin–orbit coupling", "program": "dft", "known_error": "In our tests on 11 semiconductors with no atom heavier than tellurium, r²SCAN's split-off energies were typically 5% under the measured ones (in Carrier and Wei, arXiv:cond-mat/0403409), while its gaps are usually too narrow, and its spin splittings have had only one test against measurement (Sakano et al., arXiv:1205.3005)."}, "notes": ["The bands, and so the gap, were made self-consistent with spin–orbit coupling, with no atom moved.", "Coordinates of k are in the reciprocal axes of the conventional cell.", "The remaining notes are on the crystal's structure and ground state.", "Without spin–orbit coupling, a narrow gap in r²SCAN+rVV10 of a compound of Sb, Te, Hg or Tl can be too wide as well as too narrow."], "structure": {"cell": {"a": 4.596, "b": 18.399, "c": 7.204}, "sites": [["Ba", "4a", 0, 0.1913, 0], ["Ca", "4a", 0, 0.0203, 0.2775], ["Mg", "4a", 0, 0.4113, 0.117], ["Sb", "4a", 0, 0.1648, 0.511], ["As", "4a", 0, 0.4478, 0.4893]], "relaxed_in": "r²SCAN+rVV10", "starting_structure": "a calculated one from the Open Quantum Materials Database"}, "values": {"r²SCAN_gap_without_the_coupling_eV": 0.92, "r²SCAN_gap_with_the_coupling_eV": 0.82, "valence_top_at": "near k = (0.03, 0, 0)", "conduction_bottom_at": "zone-boundary point k = (0, 1, 0)", "valence_spin_splitting_meV": 37, "valence_spin_splitting_coefficient_α_eV_Å": 0.56, "conduction_spin_splitting_meV": 0, "conduction_spin_splitting_coefficient_α_eV_Å": "under 0.05"}, "ground_state": {"method": "r²SCAN+rVV10", "program": "dft", "energy_above_hull_meV_per_atom": 8, "magnetic_order": "none"}, "notes_on_the_results": {"notes": ["Without the coupling, the valence edge at Γ has three levels within 287 meV. With it, the second pair of levels there lies 148 meV lower than the first, and the third 546 meV lower. The closest fit to one threefold level has a split-off energy of 427 meV. That doesn't count as a value, since without the coupling another level lies 549 meV lower, and the coupling here may be strong enough to mingle the two.", "Without the coupling, the conduction edge isn't a threefold level that lies clear of the other bands, so it gets no split-off energy.", "Spins at the valence edge: the band's two branches lie 37 meV apart. The edge lies 0.038 Å⁻¹ from Γ, where time reversal makes them meet, and 9.8 meV higher than the band there. Near Γ they part by 2αk, with a linear coefficient α of 0.56 eV Å along [1 0 0] and next to nothing across it. The spins keep mostly to one axis, along [0 1 0]. Their component along it makes up 100% of their squared length, with each direction of k weighted by its splitting squared. Rashba's pattern makes up 50% of the spins' squared length, with the same weights.", "Spins at the conduction edge: the band's two branches lie within 1 meV of each other. Near the zone-boundary point k = (0, 1, 0) they have no splitting that is linear in k, or one with a coefficient under 0.05 eV Å. The fit gives about 0.034, which is too small to be resolved here."]}, "run_times": {"this_property": ["r²SCAN single point, 2 runs (10 atoms): 15 s (36 k-points) and 26 s (120 k-points) on 4 vCPUs (AMD EPYC).", "r²SCAN single point with band energies (10 atoms, 120 k-points, bands at 102 k-points): 21 s on 16 vCPUs (AMD EPYC).", "r²SCAN single point with band energies, 2 runs (10 atoms, 120 k-points): 21 s (bands at 14 k-points) and 25 s (bands at 18 k-points) on 4 vCPUs (AMD EPYC).", "r²SCAN+SOC single point with band energies (10 atoms, 48 k-points, with a search for the band edges over many further k-points): 63 s on 16 vCPUs (AMD EPYC).", "Together these used 28 vCPU-minutes."]}}